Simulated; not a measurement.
{"formula": "Bi12O16F5", "space_group": "P-1", "property": "band gap and magnetic moments under pressure", "method": {"name": "r²SCAN, from cells of slightly less and more volume with the shape and atoms relaxed, at 0 K", "program": "dft", "known_error": "In our tests of r²SCAN on nine mostly stiff crystals without moments, the gap's dE/d ln V was on average 1.0 eV from the measured one and its dE/dP 7 meV per GPa, though a soft crystal's error per GPa can be many times that, and those tests say nothing of a magnet's slopes."}, "notes": ["The slopes leave out spin–orbit coupling, which can change them.", "The remaining notes are on the crystal's structure and ground state.", "r²SCAN can choose the wrong magnetic order, or give one to a crystal that really has none."], "caution": "Some of these results are doubtful; see the notes after them.", "values": {"gap_slope_with_pressure_meV_per_GPa": null, "gap_slope_with_log_volume_eV": null, "least_direct_gap_slope_with_log_volume_eV": null, "log_moment_slope_with_log_volume": null, "hydrostatic_bulk_modulus_GPa": 45.5}, "structure": {"cell": {"a": 7.685, "b": 10.444, "c": 13.393, "alpha": 79.19, "beta": 84.46, "gamma": 85.98}, "sites": [["Bi", "2i", 0.0307, 0.4332, 0.8697], ["Bi", "2i", 0.0773, 0.2597, 0.6372], ["Bi", "2i", 0.1219, 0.052, 0.3802], ["Bi", "2i", 0.1832, 0.8996, 0.1383], ["Bi", "2i", 0.2157, 0.4367, 0.3913], ["Bi", "2i", 0.2425, 0.737, 0.8854], ["Bi", "2i", 0.2594, 0.2737, 0.1103], ["Bi", "2i", 0.2927, 0.5721, 0.6332], ["Bi", "2i", 0.319, 0.1037, 0.862], ["Bi", "2i", 0.3711, 0.9468, 0.6176], ["Bi", "2i", 0.4211, 0.7491, 0.3704], ["Bi", "2i", 0.4593, 0.59, 0.1188], ["O", "2i", 0.0083, 0.635, 0.9359], ["O", "2i", 0.0491, 0.2057, 0.8083], ["O", "2i", 0.0771, 0.4492, 0.6951], ["O", "2i", 0.0962, 0.0637, 0.5527], ["O", "2i", 0.1358, 0.6167, 0.4451], ["O", "2i", 0.1743, 0.8672, 0.3133], ["O", "2i", 0.2237, 0.4599, 0.1647], ["O", "2i", 0.2305, 0.7265, 0.0632], ["O", "2i", 0.2672, 0.5788, 0.7968], ["O", "2i", 0.2895, 0.2679, 0.9481], ["O", "2i", 0.3007, 0.3784, 0.5429], ["O", "2i", 0.327, 0.1411, 0.6841], ["O", "2i", 0.3845, 0.9589, 0.4465], ["O", "2i", 0.4423, 0.5403, 0.328], ["O", "2i", 0.451, 0.7879, 0.2], ["O", "2i", 0.4866, 0.6275, 0.9407], ["F", "1a", 0, 0, 0], ["F", "1d", 0.5, 0, 0], ["F", "2i", 0.0178, 0.9176, 0.7871], ["F", "2i", 0.1233, 0.7771, 0.6182], ["F", "2i", 0.4574, 0.2519, 0.3735], ["F", "2i", 0.4778, 0.0776, 0.2163]], "relaxed_in": "r²SCAN", "starting_structure": "a calculated one from the Materials Project"}, "ground_state": {"method": "r²SCAN", "program": "dft", "energy_above_hull_meV_per_atom": 44, "band_gap_eV": 0.43, "band_gap_with_spin_orbit_eV": 0.43, "magnetic_order": "ferromagnetic", "kind_of_order_is_decided_in_this_method": false}, "notes_on_the_results": {"notes": ["With 2% less and more volume (steps of 0.02 in ln V), and the shape and atoms relaxed, in the same magnetic order, the pressure changes by +1.01 and −0.81 GPa, which is a bulk modulus of 45.5 GPa. Each 1% of volume changes a by 0.41%, b by 0.29% and c by 0.27%, and the angles too.", "The r²SCAN gap changes by +10 meV when squeezed and by −23 meV when stretched. Those make no single slope. The squeezed side alone gives a dE/d ln V of −0.49 eV and the stretched side −1.13, and neither counts as a result.", "The least direct gap changes by +13 meV when squeezed and by −30 meV when stretched. Those make no single slope. The squeezed side alone gives a dE/d ln V of −0.64 eV and the stretched side −1.48, and neither counts as a result.", "The moments are too weak for a slope, at 0.035 μB per atom. From the squeezed cell to the stretched one, the integral of the spin density's size is 0.035, 0.035 and 0.036 μB per atom.", "The remaining notes are on the crystal's structure and ground state.", "The crystal's relaxation began in space group C2 with 33 atoms in the primitive cell, and didn't keep that symmetry.", "The magnetic order is undecided, since the lowest states are too close to rank with confidence.", "The gap depends on the order: in r²SCAN and on the same k-points, another state, with opposed spins and no net moment, has a gap that is 0.06 eV wider.", "The ground state's band edges weren't searched for again with spin–orbit coupling, so its gap with that may be too wide.", "In r²SCAN, a gap as narrow as this crystal's is often half the real one, or less."]}, "run_times": {"this_property": ["r²SCAN relaxation in a fixed cell, 11 runs (132 atoms, 3×3×3 k-mesh, spin-polarised): from 8.8 min (1 step) to 54 min (11 steps) on 32 vCPUs (Intel Xeon), summing to 6.8 h.", "r²SCAN single point, 3 runs (66 atoms, spin-polarised): from 89 s (48 k-points) to 3.3 min (45 k-points) on 16 vCPUs, summing to 7.8 min.", "r²SCAN single point with band energies, 3 runs (66 atoms, spin-polarised): from 3.1 min (48 k-points, bands at 54 k-points) to 7.8 min (45 k-points, bands at 55 k-points) on 16 vCPUs, summing to 18 min.", "Together these used 224 vCPU-hours."]}}